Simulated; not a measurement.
{"formula": "RuHCl5", "space_group": "C2/c", "property": "Mössbauer parameters", "of": {"nucleus": "99Ru"}, "method": {"name": "r²SCAN+rVV10", "program": "dft", "known_error": "In our tests its isomer shifts missed 11 measured ones by 0.06 mm/s on average, of a range of 1.9."}, "notes": ["The parameters are for atoms at rest. Velocities are for the γ ray of 89.4 keV. The coupling is eQVzz, for the excited level's tabulated quadrupole moment Q of +231 mb (Stone, IAEA, INDC(NDS)-0833, 2021).", "The hyperfine field rests on the calculated magnetic order, leaves out its orbital and dipolar parts, which can be as large, and isn't given as a value. In our tests on two oxides, with parallel spins, it was 0.9 and 2.9 times the measured one.", "The isomer shift is against Ru metal, from the density at the nucleus by a straight line that is fitted to the measured shifts of 11 sites. Four of those are complex ions, which we calculated in salts of our own choice. We haven't compared this nucleus's calculated couplings with measured ones.", "The gradients are those of the magnetic state, whose order, uneven filling of the orbitals or slight distortion can give a site a gradient or an asymmetry that the structure's symmetry forbids.", "The gradient at Ru depends on how its open d shell is filled, which spin–orbit coupling, left out here, can change. In our tests on four salts of Fe with nearly degenerate d orbitals, the splittings were mostly 1.6 to 3 times too large.", "The remaining notes are on the crystal's structure and ground state.", "Without a U, the gap in r²SCAN+rVV10 of a compound with moments on an open d shell can be several times too narrow.", "r²SCAN+rVV10 can choose the wrong magnetic order, or give one to a crystal that really has none."], "caution": "The crystal's structure or ground state is in some doubt; see the notes after the results.", "structure": {"cell": {"a": 11.66, "b": 6.439, "c": 8.46, "beta": 112.28}, "sites": [["Ru", "4a", 0, 0, 0], ["H", "4e", 0, 0.3237, 0.25], ["Cl", "4e", 0, 0.8284, 0.25], ["Cl", "8f", 0.0849, 0.3127, 0.4419], ["Cl", "8f", 0.1934, 0.1184, 0.1413]], "relaxed_in": "r²SCAN+rVV10", "starting_structure": "a calculated one from the Alexandria database"}, "values": {"sites": {"Ru": {"isomer_shift_mm_per_s": -0.41, "quadrupole_coupling_mm_per_s": 0.39, "Vzz_1e21_V_per_m2": 4.99, "asymmetry": 0.52, "Vzz_axis": "at 21° to its shortest bond (to Cl)", "contact_hyperfine_field_T": null}}}, "ground_state": {"method": "r²SCAN+rVV10", "program": "dft", "energy_above_hull_meV_per_atom": 30, "magnetic_order": "antiferromagnetic"}, "notes_on_the_results": {"notes": ["At Ru the calculation gives a contact hyperfine field of size 29.5 T.", "By Löwdin's projections, Ru's d orbitals hold 6.63 electrons, and dxy + dx²−y² − (dxz + dyz)/2 − dz² is +0.43, with z along the axis of Vzz. These counts move charge from anions to cations, so they compare only between sites with like neighbours, and to about 0.03 electron. A positive imbalance makes Vzz more positive, but uneven p orbitals, which aren't counted, often outweigh it.", "The remaining notes are on the crystal's structure and ground state.", "The ground state leaves out spin–orbit coupling, which is strong on Ru, and can change or remove the moments, and with them the order and any gap."]}, "run_times": {"this_property": ["r²SCAN+rVV10 single point with electric field gradients (28 atoms, 72 k-points, spin-polarised): 39 s on 16 vCPUs (Intel Xeon).", "r²SCAN+rVV10 single point (28 atoms, 72 k-points, spin-polarised): 75 s on 16 vCPUs (Intel Xeon).", "Together these used 30 vCPU-minutes."]}}